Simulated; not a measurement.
{"formula": "CeCrOS2", "space_group": "C2/m", "property": "relaxed structure and formation energy", "method": {"name": "r²SCAN", "program": "dft", "known_error": "On magnetic metals in our tests, it missed measured formation enthalpies by 0.08 eV per atom and volumes by 2% on average."}, "notes": ["A learned potential took the relaxation's first steps, and DFT finished it. No distortion of lower symmetry was looked for, except any that an order of spins or orbitals brings, so the crystal may be unstable against one.", "The hull is built from a list of measured and predicted phases of these elements, in the same method. Most of those were relaxed by a learned potential and then loosely by DFT, which in a few left the potential's cell as it was.", "In our tests the cohesive energies of 22 transition metals missed by 0.4 eV per atom on average, and a compound carries its elements' errors in proportion.", "A label such as Cr1 counts that element's sites, in the structure's order.", "Our list of phases has no other structure of this formula, so none was compared.", "r²SCAN leaves the 4f electron of trivalent Ce at the Fermi level, which can make an insulator a metal. A partly filled 4f shell has several states in r²SCAN, and a calculation can end in one that is up to 0.1 eV per atom above the lowest.", "Without a U, r²SCAN can turn an insulating sulfide or selenide with moments into a metal, as r²SCAN did GaV₄S₈ in our tests, though most such metals had no gap in HSE06 either.", "r²SCAN can give a metal moments that are too large, or that the real one lacks, and can choose the wrong order.", "The moment on Ce is the spin alone, without the orbital moment, which opposes the spin and is usually larger."], "caution": "Some of these results are doubtful; see the notes after them.", "values": {"formation_energy_eV_per_atom": -2.253, "energy_above_hull_meV_per_atom": 0, "cohesive_energy_eV_per_atom": 5.49, "band_gap_eV": 0.0, "states_at_fermi_level_per_eV_per_atom": 0.45, "unenhanced_sommerfeld_coefficient_mJ_per_K2_per_mol_of_atoms": 1.06, "density_g_per_cm3": 5.32, "volume_Å3_per_atom": 16.99, "magnetic_order": "ferromagnetic", "kind_of_order_is_decided_in_this_method": false, "net_moment_μB_per_formula_unit": 4.0, "dimensions_of_bonding": 3, "is_polar": false, "nearest_neighbours_Å": {"Cr–O": 1.97, "Ce–O": 2.32, "Cr–S": 2.44}, "neighbours": {"Ce": "3 O (2 at 2.32 and 1 at 2.42 Å) and 6 S at 2.98 to 3.18 Å [1 more S at 3.88 Å]", "Cr1": "6 S (4 at 2.44 and 2 at 2.45 Å) [CrS₆ octahedron, angles 80 to 100°]", "Cr2": "2 O at 1.97 Å (180° apart) and 4 S at 2.49 Å [CrO₂S₄ octahedron, angles 83 to 97°]", "O": "1 Cr at 1.97 Å and 3 Ce (2 at 2.32 and 1 at 2.42 Å)", "S1": "3 Cr (1 at 2.45 and 2 at 2.49 Å) and 3 Ce (1 at 3.15 and 2 at 3.18 Å)", "S2": "2 Cr at 2.44 Å (100° apart) and 3 Ce (1 at 2.98 and 2 at 3.02 Å)"}, "shortest_distances_of_other_pairs_Å": {"Ce–Cr": 3.48, "Ce–Ce": 3.72, "Cr–Cr": 3.72}, "lowest_mixture_of_other_formulas": [{"formula": "Ce3O3S2", "space_group": "Pnma", "share_of_atoms": 0.533, "formation_energy_eV_per_atom": -3.267, "structure_is_from": "the Materials Project"}, {"formula": "Cr3S4", "space_group": "C2/m", "share_of_atoms": 0.467, "formation_energy_eV_per_atom": -1.019, "structure_is_from": "the Materials Project"}], "energy_above_that_mixture_meV_per_atom": -35}, "measured": ["Measured at an unlisted temperature: a = 11.518 Å, b = 3.703 Å, c = 7.951 Å and β = 90.07° (Dugué et al., Acta Crystallographica B 36, 1294, 1980; COD 2106301). The relaxed volume is 0.2% larger. In the measured cell, the relaxed fractional coordinates put every atom within 0.03 Å of its measured place.", "Measured: volume 16.96 Å³/atom (diffraction)."], "structure": {"cell": {"a": 11.467, "b": 3.722, "c": 7.96, "beta": 90.09}, "sites": [["Ce", "4i", 0.2326, 0, 0.7064], ["Cr", "2a", 0, 0, 0], ["Cr", "2d", 0, 0.5, 0.5], ["O", "4i", 0.333, 0, 0.4398], ["S", "4i", 0.0425, 0, 0.3022], ["S", "4i", 0.3644, 0, 0.0297]], "relaxed_in": "r²SCAN", "before_relaxation": {"source": "a measured one from the Crystallography Open Database", "space_group": "C2/m", "cell": {"a": 11.518, "b": 3.703, "c": 7.951, "beta": 90.07}, "sites": [["Ce", "4i", 0.2345, 0, 0.708], ["Cr", "2a", 0, 0, 0], ["Cr", "2d", 0, 0.5, 0.5], ["O", "4i", 0.3348, 0, 0.4404], ["S", "4i", 0.0426, 0, 0.3019], ["S", "4i", 0.365, 0, 0.0299]]}}, "notes_on_the_results": {"notes": ["The states at the Fermi level are averaged over about 0.1 eV. Its bands overlap so little that this average may be what gives it most of them, so they and the Sommerfeld coefficient are only rough.", "Through its 3 O and 6 S, Ce shares faces with 2 Ce and 2 Cr, edges with 4 Ce and 4 Cr, and corners with 4 Ce and 4 Cr. Through its 6 S, Cr1 shares faces with 2 Ce, edges with 4 Ce and 2 Cr, and corners with 4 Ce and 4 Cr (Cr–S–Cr 126°). Through its 2 O and 4 S, Cr2 shares faces with 2 Ce, edges with 4 Ce and 2 Cr, and corners with 4 Ce and 4 Cr (Cr–S–Cr 126°).", "The formation energy is relative to fcc Ce, antiferromagnetic bcc Cr, O₂ molecules and orthorhombic S₈.", "The relaxed crystal is itself among the listed phases, one from the Materials Project, and the Materials Project or the COD lists a sample in its space group.", "The magnetic order is undecided, since the runs disagree on how the lowest states rank.", "Any gap is under 0.05 eV, as the valence and conduction bands touch or nearly do."]}, "run_times": {"relaxation_and_ground_state": ["r²SCAN single point, 2 runs (10 atoms): 56 s (48 k-points, spin-polarised) and 3.3 min (240 k-points, light settings) on 4 vCPUs (AMD EPYC).", "r²SCAN single point, 28 runs (spin-polarised): from 43 s (10 atoms, 240 k-points, light settings) to 8.3 min (20 atoms, 120 k-points, light settings) on 16 vCPUs, summing to 89 min.", "r²SCAN relaxation, 8 runs (spin-polarised): from 94 s (10 atoms, 240 k-points, 4 steps) to 9.9 min (10 atoms, 240 k-points, 6 steps) on 16 vCPUs, summing to 36 min.", "r²SCAN relaxation, 5 runs (spin-polarised): from 5.3 min (10 atoms, 540 k-points, 4 steps) to 20 min (10 atoms, 540 k-points, 6 steps) on 32 vCPUs, summing to 61 min.", "r²SCAN relaxation, with its SCF unconverged, 2 runs (10 atoms, spin-polarised): 2.5 min (240 k-points) and 4.3 min (540 k-points) on 16 vCPUs (AMD EPYC).", "r²SCAN single point with band energies, 2 runs (10 atoms, 540 k-points, spin-polarised): 91 s (bands at 15 k-points) and 2.2 min (bands at 314 k-points) on 16 vCPUs (AMD EPYC).", "Together these used 69 vCPU-hours."]}}